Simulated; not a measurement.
{"formula": "Ca6MnO8", "space_group": "Fm-3m", "property": "orbital make-up of the electronic states", "method": {"name": "r²SCAN+U (U = 1.7 eV on Mn), with Löwdin's projections of the states", "program": "our DFT code", "known_error": "In our tests on eleven compounds of Cr to Ni, VASP's U, which acts on other orbitals than our DFT code's, gave the d states 1 to 9 points more of the valence edge, in one made the lowest empty state another band's, and moved the d states' centre up by up to 0.4 eV and the anion's p down by up to 0.6 in the five where those were compared, while another choice of orbitals often changes a share by 10 to 60% of itself."}, "notes": ["Our DFT code projects the states on free atoms' orbitals, made orthogonal by Löwdin's method, and our own script averages over energy, so counts and shares are approximate.", "A shell's centre is the mean energy of the middle 80% of its filled states, over all its element's atoms, and its marks are the means around their 10% and 90% points. Its count includes its share of the bonds, so a formally empty shell has one too.", "What a shell has below the lowest energy that is counted, as in the 2s bands of N, O and F, is left out, so its count can be short.", "Energies are from the valence-band top, and states are counted down to −12 eV. A shell may have gaps between its marks, so its centre is a mean and needn't be a level. Weight in a distant band can pull a mark far out, and the centre too.", "The U lowers the filled states of the shell that it acts on and raises the empty ones, so these figures depend on its size.", "The shares of the highest filled and the lowest empty state are means over any states that are degenerate with them. Those within 0.3 eV can differ, since a flatter band nearby can outweigh that state.", "The rest of the states lies in shells that aren't named, such as most elements' outer s, or in no orbital, as between the atoms. Most metals' empty p shells aren't projected on, so their neighbours' counts and shares take in part of that weight.", "The empty d shell of Ca is projected on for the shares, and not for the counts.", "The d shell of Ca is wide enough to take in part of the neighbours' states, so its weight in the filled states can be too high.", "The remaining notes are on the crystal's structure and ground state.", "In our tests on oxides, the gap in r²SCAN with a U missed measured ones by 0.5 eV on average, and was about as often too wide as too narrow.", "r²SCAN+U can choose the wrong magnetic order, or give one to a crystal that really has none."], "structure": {"cell": {"a": 9.379}, "sites": [["Ca", "24d", 0, 0.25, 0.25], ["Mn", "4a", 0, 0, 0], ["O", "8c", 0.25, 0.25, 0.25], ["O", "24e", 0.2106, 0, 0]], "relaxed_in": "r²SCAN+U (U = 1.7 eV on Mn)", "starting_structure": "a calculated one, made by putting other elements into a structure from the Materials Project or the Crystallography Open Database and relaxing it with the learned potential PET-OMat"}, "values": {"filled_shells": {"Mn 3d": {"electrons_per_atom": 4.8, "centre_eV": -3.12, "lower_mark_eV": -4.2, "upper_mark_eV": -0.6}, "O 2p": {"electrons_per_atom": 5.3, "centre_eV": -1.34, "lower_mark_eV": -2.8, "upper_mark_eV": -0.3}}, "shares_within_0.3_eV_of_the_valence_band_top_percent": {"O 2p": 91, "Mn 3d": 4, "Ca 3d": 3, "the rest": 2}, "shares_within_0.3_eV_of_the_conduction_band_bottom_percent": {"Mn 3d": 46, "O 2p": 38, "Ca 3d": 7, "the rest": 9}, "shares_of_the_highest_filled_state_percent": {"O 2p": 90, "Mn 3d": 7, "the rest": 2}, "shares_of_the_lowest_empty_state_percent": {"Mn 3d": 46, "O 2p": 32, "Ca 3d": 10, "the rest": 12}}, "ground_state": {"method": "r²SCAN+U", "program": "our DFT code", "energy_above_hull_meV_per_atom": 19, "magnetic_order": "antiferromagnetic"}, "run_times": {"this_property": ["Our DFT code, r²SCAN+U single point with density of states, 2 runs (30 atoms, 48 k-points, 486-point k-mesh for the density of states, spin-polarised): 38 to 45 s each on 16 vCPUs (AMD EPYC).", "Of these, the runs added for the analysis of the shells (methods run: r²SCAN+U) used 10 vCPU-minutes.", "Of these, the runs added for the analysis of the band edges (methods run: r²SCAN+U) used 12 vCPU-minutes.", "A calculation may also rest on runs that weren't added for it."]}}